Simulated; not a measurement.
{"material": "TiGe₂ on InAlP₂(001)", "family": "semiconductors under one contact", "design": {"semiconductor": "InAlP2", "face": "(001)", "contact": "TiGe2"}, "name": "TiGe₂ on InAlP₂(001)", "semiconductor": "InAlP2", "semiconductor_face": "(001)", "contact": "TiGe2", "contact_structure": "C54", "contact_space_group": "Fddd", "spin": "none, so any magnetic order is left out", "terminating_element": null, "segregated_element": null, "method": "Periodic cells of alternating semiconductor and contact, each with two interfaces and its own orientation of the contact, which takes the strain. The learned potential PET-MAD chose each cell's endings and arrangement. Our DFT code then relaxed all but the semiconductor's middle in r²SCAN (PAW, 480 eV). A barrier joins r²SCAN's Fermi level to the bulk's HSE06 band edges through the electrostatic potential in that middle, with spin–orbit coupling in the valence edge. It and the interface energy are means of the cell's two interfaces. The interface energy is against the bulk semiconductor and the strained contact, whose strain energy is the learned potential's, at the chemical potentials given, which are in the middle of any range that is left free, and against the pure element for any added atoms. That with no reservoir has each cell at the potentials that favour it least, of those that the two crystals allow with the difference between the two mixed elements held as given. A relaxation has settled once its forces are under 0.12 eV/Å and the next step promises under 0.03 eV, or once they are under 0.35 eV/Å and two steps have gained under 0.03 eV.", "check_against_measurements": {"summary": "The calculated electron barriers were compared with 84 published values, for cleanly laid metals and a few silicides on 16 semiconductors, and their difference between two semiconductors under one contact was 0.42 eV off (root mean square), or 0.38 eV without two partly finished cases. Diamond, SiC, GaN and ZnO were then set aside, as their barriers had been 0.6 to 1.2 eV off in separate checks of changing the contact, and on the other eleven it was 0.30 eV off, against 0.58 eV for predicting none, with barriers that were 0.16 eV too low on average, and nearly 0.4 eV on ZnS, ZnTe and CdTe. The difference between two contacts on one III–V crystal was worse than predicting none, and so was that between two nitrides or other such compounds on Si or Ge. On Ge, counting a later comparison, six of the seven contacts that were calculated under 0.35 eV measure 0.49 to 0.60. The ordered alloys, InAs, GaSb, AlSb, AlP, BP, BAs, BeTe, CdSe, the polar faces of CdS, compound contacts on any of these but Si and Ge, hole barriers, interface energies and the effect of changing the face are unchecked.", "properties": {"electron barrier": {"bar": "missed, with an error in a change of 0.42 eV, against a bar of 0.40 and 1.50 for predicting no change, once two partly finished cases are counted", "least_change_taken_as_resolved": "0.45 eV"}}, "failed": {"a barrier's change between two contacts on one III–V crystal": "an error in a change of 0.22 eV, against a bar of 0.40 and 0.17 for predicting no change", "a barrier's change between two nitrides or other such compounds on Si or Ge": "an error in a change of 0.36 eV, against a bar of 0.40 and 0.26 for predicting no change"}}, "notes": ["with one cell, the barrier is that of the arrangement found, and another search could give a different one", "every interface is clean and at 0 K; the search lets the outer 3 to 4 Å of each crystal mix, which for a reactive metal can take up most or all of the contact, as that may be only 11 Å thick", "the search is short and can miss the lowest arrangement, and the barriers have no image lowering or band bending", "the k-mesh is shifted to leave out the zone's centre, so states at a band's very edge aren't sampled; a negative barrier means that the Fermi level lies in the band, and its size is rough", "VASP supplied the band edges' small steps from the k-mesh to the true extrema, and the spin–orbit shift", "the two mixed elements' chemical potentials differ as the energies of formation of InP and AlP do, or as nearly as the contact allows", "InAlP₂ is an ordered crystal, which stands for the alloy with equal parts"], "caution": "Some of these results are doubtful; see the notes after them.", "electron_barrier_eV": 1.27, "hole_barrier_eV": 0.97, "hse06_band_gap_eV": 2.23, "interface_energy_J_per_m2": 0.73, "interface_energy_with_no_reservoir_J_per_m2": 1.28, "values_are": "means over the cells", "cells_without_a_result": 0, "barrier_standard_error_eV": 0.14, "barrier_standard_error_is": "from the 0.14 eV by which such a contact's cells usually scatter", "chemical_potentials_against_the_elements_eV": {"In": -0.36, "Al": -1.1, "P": -0.36, "Ti": -0.6, "Ge": -0.3}, "cells": [{"contact_face": "(111)", "contact_strains_percent": [1.1, -2.1], "area_angstrom2": 96.6, "formula": "Al24Ge53In24P54Ti34", "electron_barrier_eV": 1.27, "hole_barrier_eV": 0.97, "interface_energy_J_per_m2": 0.73, "rough_electron_barriers_at_the_semiconductors_upper_and_lower_faces_from_the_field_in_its_middle_eV": [1.19, 1.34], "k_mesh": [4, 2, 1], "largest_force_eV_per_angstrom": 0.066, "relaxation_settled": true, "thickest_mixed_layer_angstrom": 0.6, "contact_atoms": 87, "contact_atoms_over_3.6_angstrom_from_the_semiconductors": 54, "structure_from_the_learned_potential": {"lattice_angstrom": [[8.024, 0.0, 0.0], [0.0, 12.035, 0.0], [-0.758, -3.343, 38.793]], "species": ["Ge", "Ge", "Ge", "Ge", "Ge", "Ge", "Ge", "Ge", "Ge", "Ge", "Ti", "Ge", "Ti", "Ti", "Ti", "Ge", "Ti", "Ti", "Ti", "Ti", "Ge", "Ge", "P", "P", "Ti", "P", "Ti", "P", "P", "P", "In", "In", "In", "In", "In", "In", "P", "P", "P", "P", "P", "P", "Al", "Al", "Al", "Al", "Al", "Al", "P", "P", "P", "P", "P", "P", "In", "In", "In", "In", "In", "In", "P", "P", "P", "P", "P", "P", "Al", "Al", "Al", "Al", "Al", "Al", "P", "P", "P", "P", "P", "P", "In", "In", "In", "In", "In", "In", "P", "P", "P", "P", "P", "P", "Al", "Al", "Al", "Al", "Al", "Al", "P", "P", "P", "P", "P", "P", "In", "In", "In", "In", "In", "In", "P", "P", "P", "P", "P", "P", "Al", "Al", "Al", "Al", "Al", "Al", "P", "P", "P", "P", "P", "P", "Ge", "Ge", "Ge", "Ti", "Ti", "Ti", "Ti", "Ti", "Ti", "Ti", "Ti", "Ge", "Ge", "Ge", "Ge", "Ge", "Ge", "Ge", "Ge", "Ge", "Ge", "Ge", "Ge", "Ge", "Ge", "Ge", "Ge", "Ti", "Ti", "Ti", "Ti", "Ti", "Ti", "Ti", "Ti", "Ge", "Ge", "Ge", "Ge", "Ge", "Ge", "Ge", "Ge", "Ge", "Ge", "Ge", "Ge", "Ge", "Ge", "Ge", "Ge", "Ti", "Ti", "Ti", "Ti", "Ti", "Ti", "Ti", "Ti", "Ge", "Ge", "Ge", "Ge"], "cartesian_positions_angstrom": [[6.087, 2.748, -15.759], [2.041, 11.818, -15.736], [5.98, 8.819, -15.712], [1.956, 5.81, -15.716], [4.414, 6.706, -15.392], [0.428, 9.764, -15.36], [4.521, 0.707, -15.341], [0.5, 3.66, -15.323], [3.762, 3.879, -14.519], [7.764, 0.939, -14.385], [6.124, 4.831, -14.285], [7.701, 6.794, -14.151], [2.207, 1.817, -14.166], [2.035, 7.826, -14.096], [6.104, 10.841, -14.08], [3.67, 9.816, -13.967], [5.146, 7.702, -13.183], [1.112, 10.986, -13.144], [1.288, 4.735, -13.152], [5.486, 1.803, -13.127], [7.636, 8.874, -12.699], [3.597, 0.024, -12.691], [3.041, 6.381, -12.349], [7.042, 3.731, -12.369], [4.358, 4.321, -12.069], [6.74, 11.806, -11.879], [0.321, 1.66, -11.892], [2.394, 2.942, -11.862], [6.18, 8.004, -11.058], [2.036, 11.687, -10.993], [5.629, 2.336, -10.198], [6.072, 5.669, -9.901], [2.15, 6.714, -9.875], [6.066, 10.239, -9.825], [1.994, 9.517, -9.675], [2.03, 1.804, -9.501], [7.773, 2.023, -8.467], [0.099, 5.978, -8.417], [4.064, 6.048, -8.285], [4.068, 10.062, -8.247], [8.007, 10.043, -8.199], [4.074, 1.998, -8.151], [0.012, 4.013, -7.081], [7.966, 0.04, -7.022], [8.01, 7.976, -7.015], [4.09, 8.034, -6.975], [3.993, 4.077, -6.962], [4.0, 12.008, -6.919], [6.012, 0.005, -5.664], [6.042, 4.019, -5.719], [6.057, 8.007, -5.661], [1.955, 0.023, -5.7], [1.977, 3.998, -5.704], [2.029, 8.019, -5.721], [6.018, 10.03, -4.14], [6.018, 2.006, -4.14], [6.018, 6.018, -4.14], [2.006, 10.03, -4.14], [2.006, 2.006, -4.14], [2.006, 6.018, -4.14], [0.0, 10.03, -2.588], [0.0, 2.006, -2.588], [0.0, 6.018, -2.588], [4.012, 10.03, -2.588], [4.012, 2.006, -2.588], [4.012, 6.018, -2.588], [0.0, 0.0, -1.294], [0.0, 4.012, -1.294], [0.0, 8.024, -1.294], [4.012, 12.035, -1.294], [4.012, 4.012, -1.294], [4.012, 8.024, -1.294], [6.018, 0.0, 0.0], [6.018, 4.012, 0.0], [6.018, 8.024, 0.0], [2.006, 0.0, 0.0], [2.006, 4.012, 0.0], [2.006, 8.024, 0.0], [6.018, 10.03, 1.552], [6.018, 2.006, 1.552], [6.018, 6.018, 1.552], [2.006, 10.03, 1.552], [2.006, 2.006, 1.552], [2.006, 6.018, 1.552], [0.0, 10.03, 3.104], [0.0, 2.006, 3.104], [0.0, 6.018, 3.104], [4.012, 10.03, 3.104], [4.012, 2.006, 3.104], [4.012, 6.018, 3.104], [0.0, 0.0, 4.398], [0.0, 4.012, 4.398], [0.0, 8.024, 4.398], [4.012, 12.035, 4.398], [4.012, 4.012, 4.398], [4.012, 8.024, 4.398], [6.026, -0.023, 5.69], [6.02, 4.0, 5.687], [6.016, 8.077, 5.677], [2.001, -0.002, 5.685], [2.005, 3.998, 5.714], [2.004, 7.989, 5.713], [5.966, 6.055, 7.17], [1.997, 10.028, 7.227], [6.067, 1.98, 7.234], [2.011, 1.984, 7.275], [6.035, 10.045, 7.3], [1.97, 5.985, 7.301], [4.064, 1.921, 8.77], [7.906, 6.024, 8.768], [3.982, 10.06, 8.794], [4.037, 5.975, 8.808], [0.01, 1.955, 8.838], [0.042, 10.046, 8.858], [3.942, 8.03, 10.02], [4.078, 3.888, 10.072], [7.829, 3.992, 10.073], [8.009, 8.011, 10.096], [4.108, 12.035, 10.185], [0.101, 12.018, 10.245], [1.972, 4.532, 10.966], [5.898, 8.27, 11.358], [2.026, 7.967, 11.508], [2.165, 0.133, 11.565], [6.075, 11.797, 11.573], [5.96, 3.593, 11.585], [0.945, 3.164, 12.577], [4.8, 6.372, 12.724], [0.664, 9.442, 12.817], [3.021, 10.29, 12.92], [6.964, 1.566, 12.946], [3.23, 4.355, 13.021], [7.173, 7.379, 13.179], [6.305, 10.364, 13.663], [2.273, 1.364, 13.903], [6.335, 4.453, 13.921], [2.328, 7.42, 13.954], [0.754, 5.382, 13.996], [4.694, 2.337, 14.085], [4.685, 8.451, 14.206], [0.562, 11.564, 14.216], [3.936, 11.587, 14.939], [7.893, 2.505, 15.185], [3.927, 5.453, 15.259], [7.975, 8.469, 15.312], [6.291, 0.387, 15.454], [2.388, 9.467, 15.547], [2.356, 3.362, 15.58], [6.377, 6.398, 15.639], [5.523, 9.396, 16.544], [1.496, 6.37, 16.478], [5.475, 3.364, 16.453], [1.5, 0.374, 16.516], [3.862, 7.458, 16.876], [7.869, 4.429, 16.887], [3.858, 1.392, 16.854], [7.851, 10.479, 16.872], [7.069, 1.419, 17.778], [3.059, 10.455, 17.821], [7.08, 7.423, 17.89], [3.057, 4.435, 17.839], [5.425, 11.494, 18.106], [1.429, 8.463, 18.133], [5.431, 5.434, 18.162], [1.412, 2.458, 18.158], [4.617, 8.472, 19.13], [0.608, 5.467, 19.14], [4.606, 2.469, 19.103], [0.593, 11.487, 19.126], [7.051, 9.419, 19.499], [3.042, 6.393, 19.523], [7.052, 3.385, 19.484], [3.038, 0.394, 19.473], [6.22, 6.406, 20.489], [2.202, 3.424, 20.519], [6.236, 0.407, 20.477], [2.233, 9.403, 20.464], [4.579, 4.428, 20.795], [0.581, 1.424, 20.782], [4.596, 10.454, 20.772], [0.57, 7.448, 20.802], [7.826, 10.456, 21.732], [3.793, 7.452, 21.773], [7.796, 4.454, 21.749], [3.82, 1.418, 21.714], [6.184, 8.486, 22.107], [2.132, 5.518, 22.199], [6.163, 2.505, 22.09], [2.17, 11.492, 22.06]]}, "structure_relaxed_in_r2scan": {"lattice_angstrom": [[8.024, 0.0, 0.0], [0.0, 12.035, 0.0], [-0.625, -3.258, 38.786]], "species": ["Ge", "Ge", "Ge", "Ge", "Ge", "Ge", "Ge", "Ge", "Ge", "Ge", "Ti", "Ge", "Ti", "Ti", "Ti", "Ge", "Ti", "Ti", "Ti", "Ti", "Ge", "Ge", "P", "P", "Ti", "P", "Ti", "P", "P", "P", "In", "In", "In", "In", "In", "In", "P", "P", "P", "P", "P", "P", "Al", "Al", "Al", "Al", "Al", "Al", "P", "P", "P", "P", "P", "P", "In", "In", "In", "In", "In", "In", "P", "P", "P", "P", "P", "P", "Al", "Al", "Al", "Al", "Al", "Al", "P", "P", "P", "P", "P", "P", "In", "In", "In", "In", "In", "In", "P", "P", "P", "P", "P", "P", "Al", "Al", "Al", "Al", "Al", "Al", "P", "P", "P", "P", "P", "P", "In", "In", "In", "In", "In", "In", "P", "P", "P", "P", "P", "P", "Al", "Al", "Al", "Al", "Al", "Al", "P", "P", "P", "P", "P", "P", "Ge", "Ge", "Ge", "Ti", "Ti", "Ti", "Ti", "Ti", "Ti", "Ti", "Ti", "Ge", "Ge", "Ge", "Ge", "Ge", "Ge", "Ge", "Ge", "Ge", "Ge", "Ge", "Ge", "Ge", "Ge", "Ge", "Ge", "Ti", "Ti", "Ti", "Ti", "Ti", "Ti", "Ti", "Ti", "Ge", "Ge", "Ge", "Ge", "Ge", "Ge", "Ge", "Ge", "Ge", "Ge", "Ge", "Ge", "Ge", "Ge", "Ge", "Ge", "Ti", "Ti", "Ti", "Ti", "Ti", "Ti", "Ti", "Ti", "Ge", "Ge", "Ge", "Ge"], "cartesian_positions_angstrom": [[6.058, 2.722, -15.764], [2.025, 11.782, -15.752], [5.994, 8.767, -15.713], [1.98, 5.759, -15.729], [4.396, 6.713, -15.412], [0.406, 9.765, -15.39], [4.484, 0.708, -15.369], [0.463, 3.674, -15.372], [3.719, 3.869, -14.497], [7.722, 0.916, -14.411], [6.074, 4.813, -14.28], [7.674, 6.77, -14.227], [2.146, 1.792, -14.189], [1.993, 7.802, -14.123], [6.059, 10.816, -14.097], [3.635, 9.767, -13.946], [5.131, 7.644, -13.168], [1.067, 10.948, -13.144], [1.273, 4.704, -13.167], [5.478, 1.72, -13.145], [7.65, 8.808, -12.727], [3.55, -0.003, -12.714], [3.011, 6.348, -12.367], [7.041, 3.653, -12.439], [4.367, 4.334, -12.042], [6.728, 11.806, -11.892], [0.326, 1.645, -11.888], [2.429, 2.904, -11.917], [6.188, 8.017, -11.062], [2.02, 11.649, -10.993], [5.694, 2.44, -10.129], [6.042, 5.667, -9.876], [2.136, 6.726, -9.891], [6.103, 10.251, -9.825], [2.026, 9.499, -9.634], [2.066, 1.784, -9.535], [7.813, 2.025, -8.475], [0.099, 5.986, -8.423], [4.039, 6.056, -8.282], [4.103, 10.073, -8.244], [8.024, 10.043, -8.192], [4.085, 2.01, -8.159], [0.019, 4.023, -7.084], [7.986, 0.04, -7.023], [8.016, 7.972, -7.016], [4.099, 8.036, -6.974], [3.99, 4.086, -6.957], [4.018, 12.014, -6.916], [6.028, 0.011, -5.662], [6.044, 4.02, -5.718], [6.064, 8.01, -5.657], [1.97, 0.022, -5.699], [1.976, 4.003, -5.697], [2.032, 8.026, -5.718], [6.018, 10.03, -4.14], [6.018, 2.006, -4.14], [6.018, 6.018, -4.14], [2.006, 10.03, -4.14], [2.006, 2.006, -4.14], [2.006, 6.018, -4.14], [0.0, 10.03, -2.588], [0.0, 2.006, -2.588], [0.0, 6.018, -2.588], [4.012, 10.03, -2.588], [4.012, 2.006, -2.588], [4.012, 6.018, -2.588], [0.0, 0.0, -1.294], [0.0, 4.012, -1.294], [0.0, 8.024, -1.294], [4.012, 12.035, -1.294], [4.012, 4.012, -1.294], [4.012, 8.024, -1.294], [6.018, 0.0, 0.0], [6.018, 4.012, 0.0], [6.018, 8.024, 0.0], [2.006, 0.0, 0.0], [2.006, 4.012, 0.0], [2.006, 8.024, 0.0], [6.018, 10.03, 1.552], [6.018, 2.006, 1.552], [6.018, 6.018, 1.552], [2.006, 10.03, 1.552], [2.006, 2.006, 1.552], [2.006, 6.018, 1.552], [0.0, 10.03, 3.104], [0.0, 2.006, 3.104], [0.0, 6.018, 3.104], [4.012, 10.03, 3.104], [4.012, 2.006, 3.104], [4.012, 6.018, 3.104], [0.0, 0.0, 4.398], [0.0, 4.012, 4.398], [0.0, 8.024, 4.398], [4.012, 12.035, 4.398], [4.012, 4.012, 4.398], [4.012, 8.024, 4.398], [6.021, -0.028, 5.697], [6.012, 4.0, 5.694], [6.01, 8.067, 5.688], [2.0, -0.005, 5.694], [2.003, 3.977, 5.713], [2.001, 7.99, 5.717], [5.93, 6.049, 7.182], [1.986, 10.024, 7.232], [6.059, 1.976, 7.233], [2.001, 1.972, 7.286], [6.021, 10.035, 7.304], [1.949, 5.969, 7.278], [4.058, 1.915, 8.779], [7.889, 5.977, 8.754], [3.968, 10.043, 8.81], [3.983, 5.961, 8.821], [-0.004, 1.934, 8.843], [0.026, 10.029, 8.86], [3.867, 8.013, 10.035], [4.042, 3.876, 10.089], [7.81, 3.968, 10.084], [7.921, 7.964, 10.042], [4.11, 12.021, 10.192], [0.088, 12.002, 10.258], [1.939, 4.496, 10.984], [5.851, 8.181, 11.306], [1.875, 7.911, 11.538], [2.159, 0.142, 11.559], [6.073, 11.778, 11.59], [5.936, 3.543, 11.562], [0.934, 3.092, 12.592], [4.837, 6.327, 12.679], [0.662, 9.521, 12.784], [3.006, 10.359, 12.975], [6.876, 1.598, 12.958], [3.173, 4.374, 13.062], [7.184, 7.394, 13.127], [6.315, 10.371, 13.737], [2.299, 1.35, 13.908], [6.359, 4.44, 13.932], [2.336, 7.401, 13.958], [0.75, 5.366, 13.979], [4.671, 2.338, 14.17], [4.694, 8.43, 14.174], [0.574, 11.571, 14.281], [3.908, 11.554, 15.03], [7.87, 2.486, 15.214], [3.916, 5.447, 15.281], [7.967, 8.463, 15.282], [6.258, 0.418, 15.486], [2.359, 9.45, 15.562], [2.31, 3.39, 15.576], [6.334, 6.429, 15.6], [5.523, 9.428, 16.498], [1.49, 6.389, 16.473], [5.458, 3.404, 16.478], [1.505, 0.394, 16.549], [3.875, 7.472, 16.868], [7.872, 4.452, 16.864], [3.864, 1.414, 16.865], [7.88, 10.484, 16.852], [7.102, 1.439, 17.789], [3.104, 10.476, 17.817], [7.101, 7.447, 17.852], [3.091, 4.446, 17.842], [5.471, 11.5, 18.137], [1.464, 8.47, 18.147], [5.459, 5.464, 18.183], [1.436, 2.477, 18.18], [4.67, 8.495, 19.117], [0.661, 5.488, 19.123], [4.658, 2.482, 19.115], [0.656, 11.501, 19.128], [7.079, 9.469, 19.474], [3.072, 6.452, 19.507], [7.078, 3.444, 19.476], [3.074, 0.436, 19.467], [6.28, 6.454, 20.474], [2.256, 3.485, 20.49], [6.29, 0.446, 20.443], [2.284, 9.456, 20.436], [4.636, 4.478, 20.788], [0.636, 1.464, 20.781], [4.648, 10.489, 20.756], [0.628, 7.489, 20.789], [7.888, 10.499, 21.723], [3.87, 7.499, 21.769], [7.882, 4.482, 21.772], [3.878, 1.472, 21.717], [6.272, 8.531, 22.099], [2.239, 5.552, 22.2], [6.254, 2.529, 22.077], [2.26, 11.521, 22.081]]}}], "notes_on_the_results": {"notes": ["in cell 1 the two interfaces together are rich in the semiconductor's anions, as the search could choose among a face's endings and add atoms; a real contact with fewer to draw on could have another barrier", "the search could add or remove atoms at the chemical potentials given, as if from a reservoir, and the interface energy includes what that gained; had the two crystals been their only source, with pure elements left over or the alloy's proportions shifted, the same cells would give 1.28 J/m², or less if those elements reacted in turn", "along (001) this ordered alloy is a stack of pure planes, and the search tried only three of each face's four endings, so which parent compound's layer meets the contact, and a surplus of up to a plane, may come from that limit or from only a slight preference"]}, "run_times": ["structure search with the learned potential PET-MAD, 4 runs (134 to 189 atoms): 707 to 1,540 s each on 16 vCPUs (AMD EPYC).", "r²SCAN relaxation in our DFT code (189 atoms): 386 s on 16 vCPUs (AMD EPYC).", "r²SCAN single point in our DFT code (189 atoms): 1,065 s on 16 vCPUs (AMD EPYC)."]}